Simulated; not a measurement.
{"formula": "ZnSeO3·H2O", "space_group": "P2_1/c", "property": "phonon spectrum", "method": {"name": "harmonic phonons by finite displacements in r²SCAN+rVV10", "program": "The DFT code for the forces and phonopy 4.13 for the interpolation, with our own scripts for the force constants and sums", "known_error": "In our tests of r²SCAN on insulators without moments, the highest optical frequency at Γ, without any longitudinal shift, was typically 1.3% from the measured one (91 crystals) and the entropy at 298 K 1.2% (62), with nine in ten within about 6 and 4%, but one soft polar mode was 30% too low."}, "notes": ["The force constants are from frozen waves at 8 distinct wavevectors, on a superlattice that is at least 9 Å across.", "The LO–TO splitting is from Born charges and ε∞ found by perturbation theory with r²SCAN.", "The optical frequencies at Γ are without the shift of the longitudinal modes.", "The sums over the modes are given whether or not the crystal survives to each temperature, and leave out anharmonicity and thermal expansion.", "An instability between the calculated wavevectors could be missed, as could a weak one to a uniform strain.", "The Debye temperature is that of a Debye spectrum with the same mean frequency, and can lie far from the usual one, which rests on the sound waves.", "The dispersion's lines are in the reciprocal axes of the conventional cell, and run from Γ up to the wave that doubles the primitive cell. A point with * is interpolated, which is least sure for the lowest branches, and can make a real mode imaginary. At ζ = 0 the longitudinal modes have their shift for that direction. On a superlattice under 10 Å across, a low mode with * can be off by half or more, as one was in our test of HfVGe. Only the lowest and the highest modes are listed, and … stands for the rest.", "Wavevectors q are in the reciprocal axes of the conventional cell.", "The remaining notes are on the crystal's structure and ground state.", "The gap in r²SCAN+rVV10 is typically 20 to 30% too narrow, by our tests."], "caution": "Some of these results are doubtful; see the notes after them.", "structure": {"cell": {"a": 4.746, "b": 12.821, "c": 7.254, "beta": 128.81}, "sites": [["Zn", "4e", 0.197, 0.2318, 0.3811], ["H", "4e", 0.2701, 0.6088, 0.9535], ["H", "4e", 0.442, 0.627, 0.2183], ["Se", "4e", 0.3792, 0.598, 0.614], ["O", "4e", 0.0435, 0.6286, 0.6215], ["O", "4e", 0.2663, 0.1764, 0.6677], ["O", "4e", 0.2932, 0.6718, 0.3833], ["O", "4e", 0.4993, 0.1101, 0.3863]], "relaxed_in": "r²SCAN+rVV10", "starting_structure": "a calculated one from the Materials Project"}, "values": {"has_imaginary_modes": false, "highest_frequency_cm-1": 3575, "optical_frequencies_at_gamma_cm-1": [32, 42, 49, 76, 79, 105, 117, 120, 122, 124, 124, 140, 145, 148, 149, 159, 161, 164, 165, 170, 174, 187, 187, 196, 197, 201, 207, 231, 237, 240, 243, 244, 245, 250, 251, 268, 276, 279, 281, 283, 284, 318, 319, 320, 321, 377, 378, 408, 410, 426, 434, 434, 450, 455, 461, 470, 476, 497, 498, 509, 511, 633, 633, 660, 661, 722, 722, 740, 751, 777, 783, 785, 786, 814, 824, 827, 834, 863, 871, 874, 884, 1601, 1603, 1603, 1605, 3410, 3410, 3413, 3414, 3549, 3550, 3550, 3551], "highest_longitudinal_frequency_at_gamma_cm-1": 3575, "frequencies_at_zone_boundary_cm-1": {"q = (0, 1/2, 0)": [22, 22, 28, 28, 35, 35, 78, 78, 111, 111, 121, 121, 124, 124, 141, 141, 150, 150, 160, 160, 164, 164, 171, 171, 192, 192, 194, 194, 205, 205, 237, 237, 238, 238, 247, 247, 249, 249, 278, 278, 281, 281, 284, 284, 318, 318, 325, 325, 378, 378, 409, 409, 434, 434, 451, 451, 461, 461, 473, 473, 499, 499, 510, 510, 633, 633, 661, 661, 722, 722, 751, 751, 784, 784, 786, 786, 826, 826, 834, 834, 872, 872, 885, 885, 1602, 1602, 1605, 1605, 3410, 3410, 3414, 3414, 3549, 3549, 3550, 3550], "q = (0, 1/2, 1/2)": [52, 52, 65, 65, 77, 77, 83, 83, 116, 116, 120, 120, 138, 138, 138, 138, 160, 160, 160, 160, 191, 191, 194, 194, 200, 200, 207, 207, 222, 222, 223, 223, 235, 235, 243, 243, 248, 248, 249, 249, 287, 287, 292, 292, 327, 327, 332, 332, 397, 397, 399, 399, 425, 425, 425, 425, 462, 462, 464, 464, 505, 505, 513, 513, 698, 698, 706, 706, 732, 732, 734, 734, 785, 785, 794, 794, 820, 820, 830, 830, 870, 870, 874, 874, 1595, 1595, 1597, 1597, 3413, 3413, 3421, 3421, 3558, 3558, 3568, 3568], "q = (0, 0, 1/2)": [54, 54, 63, 63, 76, 76, 84, 84, 116, 116, 120, 120, 136, 136, 141, 141, 157, 157, 162, 162, 190, 190, 196, 196, 199, 199, 207, 207, 221, 221, 224, 224, 237, 237, 242, 242, 247, 247, 250, 250, 287, 287, 292, 292, 327, 327, 332, 332, 396, 396, 399, 399, 424, 424, 426, 426, 462, 462, 464, 464, 505, 505, 513, 513, 696, 696, 707, 707, 730, 730, 738, 738, 785, 785, 795, 795, 817, 817, 832, 832, 869, 869, 875, 875, 1594, 1594, 1597, 1597, 3413, 3413, 3421, 3421, 3558, 3558, 3568, 3568], "q = (1/2, 0, 0)": [66, 68, 79, 87, 98, 103, 106, 106, 113, 116, 122, 126, 134, 136, 137, 144, 151, 154, 159, 162, 166, 167, 171, 174, 178, 180, 191, 194, 199, 208, 213, 224, 232, 240, 241, 242, 250, 256, 258, 262, 264, 270, 274, 280, 322, 324, 324, 328, 403, 404, 420, 421, 431, 435, 437, 442, 464, 466, 473, 477, 518, 528, 528, 529, 679, 680, 684, 684, 719, 719, 725, 730, 776, 789, 791, 798, 834, 834, 848, 850, 863, 869, 870, 885, 1594, 1595, 1597, 1598, 3413, 3414, 3421, 3422, 3551, 3551, 3552, 3552], "q = (1/2, 1/2, 0)": [66, 66, 84, 84, 100, 100, 106, 106, 116, 116, 122, 122, 136, 136, 141, 141, 153, 153, 159, 159, 166, 166, 173, 173, 179, 179, 192, 192, 202, 202, 220, 220, 236, 236, 242, 242, 252, 252, 259, 259, 268, 268, 277, 277, 323, 323, 326, 326, 403, 403, 421, 421, 432, 432, 441, 441, 465, 465, 475, 475, 521, 521, 530, 530, 680, 680, 684, 684, 718, 718, 728, 728, 780, 780, 797, 797, 833, 833, 849, 849, 863, 863, 880, 880, 1594, 1594, 1597, 1597, 3414, 3414, 3422, 3422, 3551, 3551, 3552, 3552], "q = (1/2, 0, 1/2)": [69, 69, 74, 74, 78, 78, 84, 84, 116, 116, 120, 120, 135, 135, 139, 139, 155, 155, 165, 165, 168, 168, 171, 171, 189, 189, 194, 194, 207, 207, 212, 212, 225, 225, 227, 227, 261, 261, 264, 264, 272, 272, 277, 277, 314, 314, 320, 320, 400, 400, 401, 401, 420, 420, 425, 425, 483, 483, 492, 492, 492, 492, 498, 498, 654, 654, 656, 656, 731, 731, 749, 749, 785, 785, 794, 794, 835, 835, 846, 846, 867, 867, 877, 877, 1611, 1611, 1612, 1612, 3416, 3416, 3427, 3427, 3551, 3551, 3551, 3551], "q = (1/2, 1/2, 1/2)": [71, 71, 74, 74, 80, 80, 81, 81, 116, 116, 120, 120, 136, 136, 139, 139, 160, 160, 160, 160, 170, 170, 170, 170, 192, 192, 192, 192, 209, 209, 210, 210, 224, 224, 228, 228, 262, 262, 263, 263, 273, 273, 277, 277, 315, 315, 319, 319, 400, 400, 401, 401, 421, 421, 425, 425, 483, 483, 491, 491, 492, 492, 498, 498, 654, 654, 656, 656, 731, 731, 748, 748, 785, 785, 793, 793, 835, 835, 846, 846, 868, 868, 877, 877, 1611, 1611, 1612, 1612, 3416, 3416, 3426, 3426, 3551, 3551, 3551, 3551]}, "dispersion_cm-1": {"(ζ, 0, 0)": {"ζ = 0": [0, 0, 0, 32, 42, 49, 76, 79, 105, 117, 120, 122, 124, 124, 140, 148, 148, "…", 3414, 3549, 3550, 3551, 3558], "ζ = 1/4*": [32, 41, 59, 75, 86, 89, 98, 100, 104, 109, 117, 119, 128, 133, 144, "…", 3418, 3551, 3551, 3552, 3556], "ζ = 1/2": [66, 68, 79, 87, 98, 103, 106, 106, 113, 116, 122, 126, 134, 136, 137, "…", 3422, 3551, 3551, 3552, 3552]}, "(0, ζ, 0)": {"ζ = 0": [0, 0, 0, 32, 42, 49, 76, 79, 105, 117, 120, 122, 124, 124, 140, 145, 148, "…", 3414, 3549, 3550, 3550, 3551], "ζ = 1/4*": [12, 15, 18, 29, 38, 45, 76, 79, 107, 115, 120, 122, 124, 124, 140, "…", 3414, 3549, 3550, 3550, 3551], "ζ = 1/2": [22, 22, 28, 28, 35, 35, 78, 78, 111, 111, 121, 121, 124, 124, 141, 141, 150, 150, 160, 160, 164, 164, 171, 171, 192, 192, 194, 194, 205, 205, "…", 1605, 1605, 3410, 3410, 3414, 3414, 3549, 3549, 3550, 3550]}, "(0, 0, ζ)": {"ζ = 0": [0, 0, 0, 32, 42, 49, 76, 79, 105, 117, 121, 122, 124, 124, 140, 145, 148, "…", 3420, 3549, 3550, 3551, 3575], "ζ = 1/4*": [30, 36, 41, 50, 70, 75, 92, 96, 104, 108, 110, 113, 124, 131, 149, "…", 3420, 3554, 3554, 3558, 3573], "ζ = 1/2": [54, 54, 63, 63, 76, 76, 84, 84, 117, 117, 120, 120, 136, 136, 141, 141, 157, 157, 162, 162, 190, 190, 196, 196, 199, 199, 207, 207, 221, 221, "…", 1597, 1597, 3413, 3413, 3421, 3421, 3558, 3558, 3568, 3568]}}, "density_of_states": {"bin_width_cm-1": 200, "percent_of_modes": [29, 22, 15, 12, 9, 0, 0, 2, 3, 0, 0, 0, 0, 0, 0, 0, 0, 8]}, "mean_frequency_cm-1": 689, "mean_frequency_by_element_cm-1": {"Zn": 167, "H": 1695, "Se": 257, "O": 424}, "debye_temperature_of_the_mean_frequency_K": 1321, "widest_gap_cm-1": 1792, "branch_groups": [{"branches": 44, "range_cm-1": [0, 299], "kinetic_energy_percent": {"O": 51, "Zn": 25, "Se": 21}}, {"branches": 4, "range_cm-1": [313, 332], "kinetic_energy_percent": {"O": 78, "Zn": 14}}, {"branches": 16, "range_cm-1": [377, 530], "kinetic_energy_percent": {"O": 69, "H": 22}}, {"branches": 8, "range_cm-1": [633, 760], "kinetic_energy_percent": {"O": 78, "Se": 14}}, {"branches": 12, "range_cm-1": [776, 887], "kinetic_energy_percent": {"H": 59, "O": 36}}, {"branches": 4, "range_cm-1": [1594, 1617], "kinetic_energy_percent": {"H": 93}}, {"branches": 4, "range_cm-1": [3409, 3438], "kinetic_energy_percent": {"H": 95}}, {"branches": 4, "range_cm-1": [3549, 3575], "kinetic_energy_percent": {"H": 94}}], "zero_point_energy_meV_per_atom": 128.1, "vibrational_free_energy_meV_per_atom": {"50 K": 128, "100 K": 126, "200 K": 117, "298 K": 102, "600 K": 24, "1000 K": -128}, "vibrational_entropy_J_per_K_mol_atoms": {"50 K": 1.5, "100 K": 5.0, "200 K": 12.1, "298 K": 18.0, "600 K": 30.8, "1000 K": 41.7}, "isochoric_heat_capacity_J_per_K_mol_atoms": {"50 K": 3.0, "100 K": 7.5, "200 K": 13.1, "298 K": 16.2, "600 K": 20.3, "1000 K": 22.1}, "isochoric_specific_heat_at_298_K_J_per_g_K": 0.617, "mean_on_site_force_constant_N_per_m": {"Zn": 142, "H": 266, "Se": 545, "O": 311}, "rms_displacement_along_one_axis_at_298_K_Å": {"Zn": 0.109, "H": 0.183, "Se": 0.098, "O": 0.118}, "rms_displacement_along_one_axis_at_0_K_Å": {"Zn": 0.046, "H": 0.142, "Se": 0.04, "O": 0.064}, "rms_displacement_by_axis_at_298_K_Å": {"Zn": {"a": 0.101, "b": 0.128, "c": 0.094}, "H": {"a": 0.19, "b": 0.197, "c": 0.171}, "Se": {"a": 0.095, "b": 0.106, "c": 0.089}, "O": {"a": 0.106, "b": 0.14, "c": 0.101}}}, "measured": ["Measured: standard entropy 39 cal/(mol K) for ZnSeO3(H2O)1 (298 K).", "Measured: standard entropy 20.4 J/(K·mol of atoms) (298 K).", "Measured: standard entropy 39 cal/(mol K) for ZnSeO3(H2O)1, or 20.4 J/(K·mol of atoms) (298 K)."], "ground_state": {"method": "r²SCAN+rVV10", "program": "dft", "energy_above_hull_meV_per_atom": 4, "magnetic_order": "none"}, "notes_on_the_results": {"notes": ["The zone's boundary is listed only where a wave doubles the cell. The softest mode there has 36% of its kinetic energy on Se, 33% on Zn and 30% on O.", "The displacements are rough, since they rest on long waves that slide layers, chains or molecules past one another."]}, "run_times": {"this_property": ["r²SCAN+rVV10 single point, 218 runs: from 7 s (32 atoms, 48 k-points) to 40 s (64 atoms, 24 k-points) on 16 vCPUs (AMD EPYC), summing to 77 min.", "r²SCAN DFPT permittivity and Born charges with their ground state (32 atoms, 30 k-points, further k-points of its own for the field's response): 31 s on 16 vCPUs (AMD EPYC).", "phonopy, phonon spectrum and thermal properties from given force constants (32 atoms): 10 s on 4 vCPUs (AMD EPYC).", "phonopy, phonon density of states from given force constants (32 atoms): 4 s on 4 vCPUs (AMD EPYC).", "phonopy, phonon dispersion from given force constants (32 atoms): 2 s on 4 vCPUs (AMD EPYC).", "Together these used 21 vCPU-hours."]}}